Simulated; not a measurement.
{"formula": "NiRhPdSn", "space_group": "I-4m2", "property": "magnetocrystalline anisotropy and orbital moments", "method": {"name": "r²SCAN with spin–orbit coupling, in the projected form, by second variation, summed by tetrahedra", "program": "dft", "known_error": "On 20 ferromagnetic metals in our tests, given their measured structures and orders, it had the measured easy direction for 16 and the anisotropy constant within a factor of two for 10, but another order can reverse its sign. r²SCAN has no unique form for spins that can tilt. On 60 random magnets with small cells, in the DFT code but with smearing, older PAW data and coarser k-meshes, the spin–orbit part in its multicollinear form, which we trust less, differed from the projected form's by a median of 21%, and had the other sign for 6. In the projected form, second variation came within 10% of self-consistent runs for 56 of the 58 of those that had both."}, "notes": ["In the calculated order, spins are opposed in half of the Ni–Ni pairs at 4.08 Å and in half at 4.57 Å. The real crystal's pattern can be another.", "The anisotropy is for 0 K, and includes the dipolar energy. We haven't tested the orbital moments against measurements.", "The remaining notes are on the crystal's structure and ground state.", "r²SCAN can give a metal moments that are too large, or that the real one lacks, and can choose the wrong order."], "caution": "Some of these results are doubtful; see the notes after them.", "values": {"anisotropy_constant_MJ_per_m3": 0.12, "anisotropy_energy_meV_per_magnetic_atom": 0.043, "easy_axis": "[1 0 −0.16]", "hard_axis": "b", "direction_is_clear_of_the_k_point_error": true, "orbital_moments_μB": {"spins along [1 0 −0.16]": {"Ni": 0.07, "Rh": 0.013, "Pd": 0.004}, "spins along [102]": {"Ni": 0.07, "Rh": 0.016, "Pd": 0.006}}}, "structure": {"cell": {"a": 4.076, "c": 7.103}, "sites": [["Ni", "2a", 0, 0, 0], ["Rh", "2c", 0, 0.5, 0.25], ["Pd", "2d", 0, 0.5, 0.75], ["Sn", "2b", 0, 0, 0.5]], "relaxed_in": "r²SCAN", "starting_structure": "a calculated one from the Alexandria database"}, "ground_state": {"method": "r²SCAN", "program": "dft", "energy_above_hull_meV_per_atom": 55, "magnetic_order": "antiferromagnetic", "kind_of_order_is_decided_in_this_method": false}, "notes_on_the_results": {"notes": ["Spin–orbit coupling is added to the collinear state by second variation. In r²SCAN the spin moments within atomic spheres are Ni ±0.82, Rh ±0.18, Pd ±0.06 μB.", "The easiest direction is [1 0 −0.16]. Spins along [102] cost 0.043 meV per magnetic atom more, and along b, the hardest, 0.166. The barrier between the first two is K = 0.116 MJ/m³, to within about 0.015 from the k-points and how they are summed. The order has less symmetry than the crystal, and this is for the domain whose spins are reversed by the shortest step along a and kept by that along b.", "In meV per magnetic atom, the energy along [102] less that along [1 0 −0.16] is made of +0.045 from spin–orbit coupling in second variation with smearing, −0.002 from removing the smearing and +0.000 from the dipolar fields between the atoms (without a sample's shape). Half the change in each element's spin–orbit energy is Ni −0.109, Rh +0.140, Pd +0.026, Sn −0.007. That splits what two elements cause together equally between them, and would add up to the first part if second order were exact.", "Orbital moments are means over a site's atoms, projected on orthogonalised (Löwdin) atomic orbitals, in second variation, and positive where parallel to the atom's spin.", "The elements' parts nearly cancel, so second variation may be far off a self-consistent result.", "The dipolar part is summed over the spin density of the run without spin–orbit coupling. It leaves out each atom's field on itself, taking an atom to be all the points that lie nearest to it.", "In its projected form, r²SCAN sees the spin density only along the direction that is being tested, so a tilt of the spins away from that direction has no exchange field.", "The finest k-mesh has 3,000 points. The directions' energies are summed on it by tetrahedra, which have no smearing but converge more slowly with the k-mesh. The density, the spin and orbital moments and the elements' shares have a Gaussian smearing of 0.1 eV. The PAW data and the cutoff, of 528 eV, are the defaults of the DFT code.", "The remaining notes are on the crystal's structure and ground state.", "The magnetic order is undecided, since the lowest states are too close to rank with confidence.", "In its magnetic order, a distortion strains the crystal by up to 0.3% and shifts atoms by up to 0.02 Å, which is averaged out in the structure that is given."]}, "run_times": {"this_property": ["r²SCAN single point (8 atoms, 375 k-points, spin-polarised): 17 s on 8 vCPUs (Intel Xeon).", "NumPy and SciPy, dipolar sum over the spin density: 1 s on 8 vCPUs (Intel Xeon).", "r²SCAN single point with force-theorem magnetic anisotropy, continued from the converged state (8 atoms, 375 k-points, 3,000-point k-mesh for the non-self-consistent bands, spin-polarised): 7.2 min on 8 vCPUs (Intel Xeon).", "Together these used 60 vCPU-minutes."]}}